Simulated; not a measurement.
{"formula": "GaNb4Te4Se4", "space_group": "F-43m", "property": "band gap", "method": {"name": "HSE06, without phonons or spin–orbit coupling", "program": "dft", "known_error": "We have no test on such magnets, and in our tests on 44 magnetic insulators of 3d metals HSE06 missed the measured gap by 0.7 eV on average."}, "notes": ["The least direct gap is taken within one spin.", "Spin–orbit coupling, which is left out, may narrow this gap.", "In our tests on 257 tellurides, it took 0.2 eV off the gap in the median, and up to 0.6.", "HSE06's band edges were sought on its k-mesh, at points where the ground state's bands lie at or near their edges, and where its own levels pointed to a narrower gap. So a place that symmetry doesn't fix is usually taken from those bands, and is only rough.", "An atomic sphere holds only a third to three quarters of a 4d or 5d ion's spin.", "Coordinates of k are in the reciprocal axes of the conventional cell.", "The remaining notes are on the crystal's structure and ground state.", "r²SCAN+rVV10 can choose the wrong magnetic order, or give one to a crystal that really has none."], "caution": "Some of these results are doubtful; see the notes after them.", "values": {"band_gap_eV": 0.79, "gap_type": "indirect", "valence_top_at": "near k = (0.47, 0, 0)", "conduction_bottom_at": "X", "least_direct_gap_eV": 0.85, "least_direct_gap_at": "X", "band_gap_with_spin_orbit_eV": null, "sizes_of_the_largest_moments_within_atomic_spheres_μB": {"Nb": 0.27}}, "structure": {"cell": {"a": 10.959}, "sites": [["Ga", "4a", 0, 0, 0], ["Nb", "16e", 0.4024, 0.4024, 0.4024], ["Te", "16e", 0.1356, 0.1356, 0.1356], ["Se", "16e", 0.6303, 0.6303, 0.6303]], "relaxed_in": "r²SCAN+rVV10", "starting_structure": "a calculated one, made by putting other elements into a structure from the Materials Project or the Crystallography Open Database and relaxing it with the learned potential PET-OMat"}, "ground_state": {"method": "r²SCAN+rVV10", "program": "dft", "energy_above_hull_meV_per_atom": 0, "band_gap_eV": 0.3, "band_gap_with_spin_orbit_eV": 0.29, "magnetic_order": "ferromagnetic", "kind_of_order_is_decided_in_this_method": false}, "notes_on_the_results": {"notes": ["Both edges belong to the majority spin.", "HSE06 can hold up moments and open a false gap in a compound of a 4d or 5d metal that is really a metal, as many ruthenates and molybdates are.", "HSE06 with spin–orbit coupling isn't set up here for magnets. The change that the coupling makes in r²SCAN+rVV10 would leave a gap of 0.78 eV, but what it does to this partly filled shell there needn't hold in HSE06.", "The remaining notes are on the crystal's structure and ground state.", "The magnetic order is undecided, since the lowest states are too close to rank with confidence.", "A distortion to a lower symmetry strains the crystal by up to 1.2% and shifts atoms by up to 0.09 Å, which is averaged out in the structure that is given."]}, "run_times": {"this_property": ["HSE06 single point with band energies (13 atoms, 3×3×3 k-mesh, bands at 9 k-points, spin-polarised): 3.0 min on 16 vCPUs (Intel Xeon).", "PBEsol+U single point, 8 runs (13 atoms, 2×2×2 k-mesh, spin-polarised): 15 s to 1.9 min each on 4 vCPUs, summing to 6.5 min.", "PBEsol+U search for the lowest filling of the orbitals (13 atoms, 2×2×2 k-mesh, spin-polarised, light settings): 6.7 min on 4 vCPUs (Intel Xeon Platinum 8259CL).", "PBEsol+U single point, 2 runs (13 atoms, 2×2×2 k-mesh, spin-polarised): 7 to 10 s each on 4 vCPUs.", "HSE06 single point with band energies (13 atoms, 3×3×3 k-mesh, bands at 9 k-points, spin-polarised): 7.7 min on 16 vCPUs (AMD EPYC).", "Together these used 3.7 vCPU-hours."]}}